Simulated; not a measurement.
{"material": "amorphous SiO₂/largely crystalline HfO₂ with an oxide layer of 75% P and 25% Po", "family": "dipole layers between amorphous silica and largely crystalline hafnia", "design": {"dopant": "P", "codopant": "Po", "share": 25}, "added_cations_1e14_per_cm2": {"P": 5.44, "Po": 1.81}, "method": "Learned potentials made this structure. NEP89 quenched the two films, and PET-MAD relaxed them, and then, with every mass set to 25 u, melted the middle of the stack at 5000 K, held it at 3200 K for 4.5 ps, cooled it to 1400 K in 9 ps and then to 100 K, and relaxed it. r²SCAN at 500 eV (PAW, Γ point, dipole correction) then relaxed it for up to 12 steps, towards 0.12 eV/Å. Atoms tagged 0 stayed where the potentials put them, and those tagged 2 moved as one body. The undoped stacks' and crystalline oxides' values were calculated beforehand in the DFT code, with the same PAW files. A threshold shift is the vacuum step of a blank, which is the same stack with a layer of HfO₂, less this stack's. In trials with P alone, no chain of bonds joined the silica to the hafnia in 3 of 16 cells. The shift of such a cell is that of two separate faces with the oxide between them, and not of a bonded gate stack.", "check_against_measurements": "This method missed its check: for six elements, differences between mean shifts were 0.32 V off, where 0.25 was allowed and predicting no change gives 0.44. That supports a large change's direction, and not its size. The other quantities are unchecked. No measured shift was compared for P. No measured shift was compared for Po.", "limits": "There is no silicon channel, gate metal or fixed charge, and the layer was put at the interface by hand. The potentials have no explicit long-range electrostatics. PET-MAD's energies favour large dipoles more than r²SCAN's do, so it probably exaggerates differences between layers. The slab's free faces can set its gap. The melt's height is fixed by an assumed volume for each oxide, which the added thickness mostly repeats.", "note": "This is one small glass. Its step scatters from glass to glass by 0.6 to 1.2 V, depending on the layer, so only the mean of many is a prediction. A state's shares are as the DFT code divides it among the atoms, and another division would give other shares.", "zero_of_the_shifts": "The blank only adds HfO₂ to HfO₂, which should shift nothing, yet its vacuum step lies 0.26 ± 0.05 V from that of the stack with no layer, for an unknown cause. So the zero of these shifts is unsure by about that much, and those from the blank were mostly more negative than the measured ones.", "threshold_shift_of_all_cells_V": {"mean": -1.216, "standard_error": 0.086, "cells": 121, "mean_from_the_stack_with_no_layer": -0.967}, "r2SCAN": {"vacuum_step_hafnia_less_silica_eV": -0.675, "slab_gap_eV": 3.23, "highest_filled_state_shares": {"Si": 0.0, "O": 0.95, "Hf": 0.05, "Po": 0.0, "P": 0.0}, "lowest_empty_state_shares": {"Si": 0.01, "O": 0.46, "Hf": 0.07, "Po": 0.44, "P": 0.02}, "threshold_shift_V": -0.717, "largest_force_left_eV_per_angstrom": 0.061, "dopants": {"P": {"effective_coordination_number": 3.91, "oxygen_bond_angstrom": 1.541, "share_of_its_oxygens_on_Si": 0.09, "share_of_its_oxygens_on_Hf": 0.7}, "Po": {"effective_coordination_number": 3.75, "oxygen_bond_angstrom": 2.094, "share_of_its_oxygens_on_Si": 0.22, "share_of_its_oxygens_on_Hf": 0.44}}, "Si_O_Si_bridges": 46, "oxygens_on_one_Si": 4, "O_O_bonds": 0}, "structure_from_the_learned_potentials": {"cell_angstrom": [10.5, 10.5, 30.0], "elements": "Si O O O O O O O O O Si Si O Si O O O O O Si O O Si Si Si O O Si O O O O O Si Si Si Si O O O Si O Si O O Si O Si O O O O O O O Si Si O O Si O Si Si O O Si O O O O O Si Hf Hf O Hf Hf O O O Hf O Hf O O O O O O O O O O O Hf Hf O O O O O O O O O O O Hf O O O Hf O Hf Hf O Hf O O Hf O Hf Hf O O Hf O O Hf O O Hf Hf O Hf O O O Hf O Hf O O Hf O Po O O O O P P P O O O P O O P O O O O O O O O O P Po", "tags": "010010000000111110100001100110100011110101010110101010110010011000011110111212122212222222211122112221121221121212111212122211122111212111121221111111111111111111111111111", "positions_angstrom": [[1.001, 0.464, 6.157], [0.784, 9.276, 9.978], [0.733, 9.462, 5.531], [10.414, 1.648, 5.816], [2.146, 8.722, 12.456], [9.079, 9.995, 8.494], [3.467, 5.588, 7.369], [7.79, 6.24, 5.169], [2.524, 7.428, 5.544], [0.857, 7.606, 7.482], [3.625, 1.691, 6.621], [9.263, 5.832, 5.752], [10.497, 7.543, 11.877], [5.173, 10.386, 11.719], [6.423, 0.976, 11.82], [6.697, 3.815, 11.667], [6.976, 6.515, 11.584], [1.061, 4.887, 7.719], [0.248, 10.415, 12.231], [0.24, 6.236, 8.112], [2.949, 3.075, 7.108], [9.174, 3.035, 7.849], [0.988, 7.881, 5.88], [7.653, 5.083, 11.182], [2.284, 3.748, 11.13], [4.939, 6.402, 5.221], [7.831, 2.153, 5.791], [0.212, 1.423, 11.573], [0.067, 6.299, 9.686], [4.55, 7.909, 7.301], [5.212, 2.186, 9.914], [6.599, 3.22, 7.849], [0.977, 0.293, 7.763], [2.572, 4.368, 7.982], [6.514, 2.348, 10.936], [0.043, 10.422, 9.048], [0.046, 6.007, 11.272], [7.519, 8.933, 10.328], [10.41, 6.859, 5.159], [5.639, 8.838, 12.067], [3.802, 6.824, 6.336], [7.84, 2.279, 10.003], [9.294, 2.764, 6.225], [7.841, 4.83, 9.568], [5.089, 1.95, 5.953], [6.406, 7.887, 10.929], [2.764, 4.055, 9.591], [7.906, 3.385, 8.826], [1.53, 2.316, 11.273], [3.947, 0.714, 7.854], [4.012, 0.642, 12.552], [9.305, 6.053, 7.376], [10.232, 1.163, 10.049], [6.349, 5.993, 7.331], [1.34, 5.022, 11.571], [3.646, 2.093, 13.182], [7.565, 9.588, 8.825], [6.233, 4.165, 5.394], [6.528, 6.995, 15.514], [6.339, 5.727, 5.724], [6.504, 0.295, 8.599], [5.021, 0.769, 9.073], [0.796, 8.974, 11.586], [2.498, 0.951, 5.709], [7.126, 8.416, 7.806], [6.422, 2.822, 6.262], [9.533, 4.225, 5.5], [9.195, 5.211, 11.722], [5.574, 7.336, 9.635], [3.519, 3.393, 12.192], [4.578, 10.207, 10.211], [5.906, 7.376, 8.036], [0.458, 3.711, 19.517], [2.797, 9.625, 17.627], [5.71, 1.847, 20.411], [8.813, 7.05, 24.412], [5.234, 10.339, 20.508], [1.809, 8.304, 22.828], [3.65, 0.513, 18.972], [1.812, 0.329, 23.022], [3.562, 9.716, 23.311], [5.312, 8.304, 22.83], [5.27, 6.704, 20.76], [0.065, 5.9, 24.835], [3.562, 3.093, 24.783], [8.812, 5.577, 23.026], [0.062, 8.34, 24.784], [5.31, 3.053, 22.826], [7.058, 3.092, 24.782], [7.061, 8.342, 24.787], [3.563, 0.653, 24.836], [6.323, 2.16, 16.382], [1.595, 2.209, 20.019], [0.081, 4.362, 14.036], [3.562, 4.465, 23.311], [0.062, 9.715, 23.314], [10.284, 4.516, 21.18], [7.32, 7.123, 20.69], [0.063, 3.092, 24.78], [7.061, 0.653, 24.841], [1.812, 3.055, 22.826], [7.111, 9.931, 21.094], [0.402, 9.691, 21.247], [3.563, 5.902, 24.838], [1.745, 10.464, 16.103], [8.811, 8.304, 22.83], [5.314, 0.328, 23.022], [7.408, 8.796, 19.189], [4.198, 3.31, 18.696], [5.311, 5.579, 23.023], [0.513, 6.689, 20.006], [7.062, 9.715, 23.316], [8.864, 0.056, 18.611], [1.814, 7.049, 24.41], [5.431, 1.778, 18.281], [7.599, 2.307, 18.786], [5.419, 8.717, 15.563], [8.811, 0.328, 23.027], [1.473, 7.963, 16.951], [5.313, 1.8, 24.41], [3.415, 9.878, 21.294], [8.812, 1.8, 24.411], [5.312, 7.05, 24.412], [7.06, 5.903, 24.836], [9.174, 7.812, 18.999], [1.706, 7.949, 20.818], [8.943, 6.999, 16.396], [0.063, 0.652, 24.837], [1.813, 1.802, 24.409], [5.359, 8.414, 19.788], [4.427, 8.713, 17.169], [1.842, 0.422, 20.597], [7.061, 4.466, 23.311], [7.243, 8.851, 16.87], [0.063, 4.465, 23.31], [6.161, 10.475, 18.648], [7.33, 4.448, 21.058], [10.329, 2.081, 15.06], [7.511, 2.528, 20.949], [1.815, 5.58, 23.019], [8.997, 6.056, 20.41], [3.558, 8.343, 24.781], [8.811, 3.054, 22.827], [10.461, 6.823, 17.778], [3.683, 8.368, 14.627], [1.718, 8.454, 14.565], [8.251, 3.354, 14.28], [1.778, 9.279, 19.276], [4.586, 5.668, 19.169], [9.843, 2.367, 12.596], [1.132, 5.064, 15.02], [7.469, 7.294, 16.718], [5.32, 1.507, 15.452], [0.515, 5.311, 16.376], [5.75, 0.136, 14.914], [4.104, 1.302, 16.438], [9.001, 1.534, 18.791], [2.308, 1.703, 14.017], [9.373, 1.944, 20.288], [3.66, 4.482, 19.537], [3.394, 7.088, 21.127], [2.19, 4.701, 19.048], [10.095, 2.282, 18.014], [7.006, 6.773, 18.059], [9.549, 5.099, 18.713], [4.868, 2.417, 14.272], [2.32, 4.116, 15.134], [1.539, 6.333, 14.254], [3.744, 4.329, 21.05], [9.644, 3.035, 14.025], [1.744, 2.044, 15.929]]}, "structure_after_r2SCAN": {"cell_angstrom": [10.5, 10.5, 30.0], "elements": "Si O O O O O O O O O Si Si O Si O O O O O Si O O Si Si Si O O Si O O O O O Si Si Si Si O O O Si O Si O O Si O Si O O O O O O O Si Si O O Si O Si Si O O Si O O O O O Si Hf Hf O Hf Hf O O O Hf O Hf O O O O O O O O O O O Hf Hf O O O O O O O O O O O Hf O O O Hf O Hf Hf O Hf O O Hf O Hf Hf O O Hf O O Hf O O Hf Hf O Hf O O O Hf O Hf O O Hf O Po O O O O P P P O O O P O O P O O O O O O O O O P Po", "tags": "010010000000111110100001100110100011110101010110101010110010011000011110111212122212222222211122112221121221121212111212122211122111212111121221111111111111111111111111111", "positions_angstrom": [[1.001, 0.464, 6.157], [0.788, 9.236, 9.939], [0.733, 9.462, 5.531], [10.414, 1.648, 5.816], [2.184, 8.614, 12.365], [9.079, 9.995, 8.494], [3.467, 5.588, 7.369], [7.79, 6.24, 5.169], [2.524, 7.428, 5.544], [0.857, 7.606, 7.482], [3.625, 1.691, 6.621], [9.263, 5.832, 5.752], [10.479, 7.533, 11.87], [5.153, 10.376, 11.699], [6.398, 0.967, 11.81], [6.685, 3.809, 11.66], [6.98, 6.518, 11.579], [1.061, 4.887, 7.719], [0.319, 10.373, 12.201], [0.24, 6.236, 8.112], [2.949, 3.075, 7.108], [9.174, 3.035, 7.849], [0.988, 7.881, 5.88], [7.643, 5.076, 11.185], [2.255, 3.748, 11.102], [4.939, 6.402, 5.221], [7.831, 2.153, 5.791], [0.227, 1.374, 11.549], [0.041, 6.307, 9.681], [4.55, 7.909, 7.301], [5.2, 2.173, 9.91], [6.599, 3.22, 7.849], [0.977, 0.293, 7.763], [2.572, 4.368, 7.982], [6.503, 2.341, 10.931], [0.049, 10.392, 9.036], [0.023, 6.001, 11.264], [7.51, 8.936, 10.328], [10.41, 6.859, 5.159], [5.636, 8.834, 12.075], [3.802, 6.824, 6.336], [7.83, 2.275, 9.998], [9.294, 2.764, 6.225], [7.837, 4.827, 9.57], [5.089, 1.95, 5.953], [6.403, 7.886, 10.929], [2.761, 4.053, 9.577], [7.906, 3.385, 8.826], [1.517, 2.307, 11.241], [3.947, 0.714, 7.854], [3.944, 0.636, 12.452], [9.305, 6.053, 7.376], [10.234, 1.127, 10.033], [6.349, 5.993, 7.331], [1.312, 5.011, 11.542], [3.602, 2.086, 13.105], [7.565, 9.588, 8.825], [6.233, 4.165, 5.394], [6.718, 6.994, 15.247], [6.339, 5.727, 5.724], [6.504, 0.295, 8.599], [5.021, 0.758, 9.069], [0.831, 8.929, 11.544], [2.498, 0.951, 5.709], [7.126, 8.416, 7.806], [6.422, 2.822, 6.262], [9.533, 4.225, 5.5], [9.183, 5.196, 11.724], [5.576, 7.334, 9.634], [3.49, 3.407, 12.148], [4.593, 10.168, 10.183], [5.906, 7.376, 8.036], [0.425, 3.693, 19.342], [2.876, 9.529, 17.481], [5.687, 1.807, 20.234], [8.835, 7.049, 24.229], [5.26, 10.284, 20.339], [1.831, 8.303, 22.644], [3.682, 0.47, 18.778], [1.834, 0.329, 22.839], [3.584, 9.716, 23.128], [5.334, 8.304, 22.646], [5.278, 6.638, 20.556], [0.087, 5.899, 24.652], [3.584, 3.092, 24.6], [8.834, 5.577, 22.843], [0.084, 8.339, 24.601], [5.332, 3.053, 22.643], [7.08, 3.091, 24.599], [7.083, 8.342, 24.604], [3.585, 0.652, 24.653], [6.347, 2.03, 16.208], [1.552, 2.131, 19.66], [0.078, 4.185, 14.027], [3.584, 4.464, 23.128], [0.084, 9.714, 23.131], [10.311, 4.504, 21.012], [7.311, 7.097, 20.48], [0.085, 3.091, 24.597], [7.083, 0.652, 24.658], [1.834, 3.054, 22.643], [7.137, 9.912, 20.911], [0.424, 9.707, 21.059], [3.585, 5.902, 24.655], [1.8, 10.375, 16.0], [8.833, 8.304, 22.646], [5.336, 0.328, 22.839], [7.416, 8.783, 18.985], [4.19, 3.305, 18.487], [5.333, 5.578, 22.84], [0.542, 6.698, 19.869], [7.084, 9.714, 23.133], [8.864, 0.108, 18.405], [1.836, 7.049, 24.226], [5.41, 1.732, 18.11], [7.55, 2.33, 18.606], [5.487, 8.627, 15.293], [8.833, 0.327, 22.844], [1.606, 7.851, 16.799], [5.335, 1.799, 24.227], [3.432, 9.856, 21.11], [8.834, 1.8, 24.228], [5.334, 7.049, 24.229], [7.082, 5.903, 24.653], [9.206, 7.828, 18.859], [1.756, 7.944, 20.662], [9.086, 7.09, 16.226], [0.085, 0.652, 24.654], [1.835, 1.801, 24.226], [5.371, 8.377, 19.59], [4.525, 8.709, 16.905], [1.856, 0.412, 20.416], [7.083, 4.465, 23.128], [7.315, 8.887, 16.618], [0.085, 4.465, 23.127], [6.184, 10.451, 18.472], [7.321, 4.442, 20.885], [10.309, 1.875, 14.969], [7.477, 2.529, 20.769], [1.837, 5.579, 22.836], [9.019, 6.081, 20.295], [3.58, 8.343, 24.598], [8.833, 3.053, 22.644], [10.508, 6.803, 17.686], [3.766, 8.057, 14.438], [1.821, 8.252, 14.462], [8.229, 3.211, 14.253], [1.818, 9.24, 19.112], [4.557, 5.684, 18.911], [9.806, 2.283, 12.543], [1.117, 4.942, 14.984], [7.592, 7.344, 16.486], [5.3, 1.45, 15.295], [0.499, 5.217, 16.331], [5.663, 0.081, 14.698], [4.077, 1.293, 16.268], [8.963, 1.585, 18.58], [2.274, 1.698, 13.942], [9.35, 2.014, 20.074], [3.661, 4.488, 19.316], [3.437, 7.082, 20.962], [2.171, 4.69, 18.887], [10.018, 2.353, 17.777], [7.077, 6.805, 17.801], [9.541, 5.129, 18.588], [4.865, 2.397, 14.139], [2.327, 4.044, 15.137], [1.42, 6.204, 14.156], [3.811, 4.364, 20.832], [9.616, 2.881, 13.998], [1.699, 1.928, 15.852]]}, "run_times": ["melt and quench of 2 cells with the learned potential PET-MAD, 64 runs (171 atoms): 2,550 to 6,141 s each on 4 vCPUs (AMD EPYC, Intel Xeon).", "r²SCAN relaxation, 126 runs (171 atoms): 370 to 3,231 s each on 16 vCPUs (AMD EPYC, Intel Xeon).", "HSE06 single point, 4 runs (171 atoms): 713 to 1,000 s each on 16 vCPUs (AMD EPYC)."]}